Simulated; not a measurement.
{"formula": "ZrNiAs", "space_group": "P-6m2", "property": "orbital make-up of the electronic states", "method": {"name": "r²SCAN, with Löwdin's projections of the states", "program": "our DFT code", "known_error": "In our tests on 61 crystals, our DFT code and VASP agreed within 0.05 eV on a centre and 1 point on a share nine times in ten, but another choice of orbitals often changes a share by 10 to 60% of itself, and typically moves a centre by 0.1 eV, or by 0.3 for an early metal's d and 0.7 for a metal's p."}, "notes": ["Our DFT code projects the states on free atoms' orbitals, made orthogonal by Löwdin's method, and our own script averages over energy, so counts and shares are approximate.", "A shell's centre is the mean energy of the middle 80% of its filled states, over all its element's atoms, and its marks are the means around their 10% and 90% points. Its count includes its share of the bonds, so a formally empty shell has one too.", "Energies are from the Fermi level, and states are counted down to −12 eV, or −17 for Zr 4d, As 4s and As 4p. A shell may have gaps between its marks, so its centre is a mean and needn't be a level. Weight in a distant band can pull a mark far out, and the centre too.", "Densities of states are of both spins, and are converged to about 5%, except beside narrow peaks and in dips. Those at the Fermi level are averaged over about 0.1 eV, so beside a steep edge they take in its tail.", "The rest of the states lies in shells that aren't named, such as most elements' outer s, or in no orbital, as between the atoms. Most metals' empty p shells aren't projected on, so their neighbours' counts and shares take in part of that weight."], "structure": {"cell": {"a": 3.892, "c": 3.652}, "sites": [["Zr", "1a", 0, 0, 0], ["Ni", "1d", "1/3", "2/3", 0.5], ["As", "1f", "2/3", "1/3", 0.5]], "relaxed_in": "r²SCAN", "starting_structure": "a calculated one from the Alexandria database"}, "values": {"filled_shells": {"Zr 4d": {"electrons_per_atom": 3.1, "centre_eV": -2.63, "lower_mark_eV": -7.3, "upper_mark_eV": -0.3}, "Ni 3d": {"electrons_per_atom": 8.8, "centre_eV": -2.3, "lower_mark_eV": -4.2, "upper_mark_eV": -1.1}, "As 4s": {"electrons_per_atom": 1.5, "centre_eV": -12.41, "lower_mark_eV": -13.0, "upper_mark_eV": -9.6}, "As 4p": {"electrons_per_atom": 3.8, "centre_eV": -4.57, "lower_mark_eV": -6.4, "upper_mark_eV": -1.5}}, "states_at_the_fermi_level_per_eV_per_atom": 0.65, "mean_states_per_eV_per_atom_in_ranges_from_the_fermi_level": {"−1.5 to 0 eV": 0.8, "−0.3 to 0 eV": 0.59, "0 to 0.3 eV": 0.56, "0 to 1.5 eV": 0.33}, "shares_at_the_fermi_level_percent": {"Zr 4d": 61, "Ni 3d": 28, "As 4p": 4, "the rest": 7}, "states_at_the_fermi_level_per_eV_per_atom_of_its_element": {"Zr 4d": 1.19, "Ni 3d": 0.54, "As 4s": 0.01, "As 4p": 0.076}}, "ground_state": {"method": "r²SCAN", "program": "our DFT code", "energy_above_hull_meV_per_atom": 0, "magnetic_order": "none"}, "notes_on_the_results": {"notes": ["Within 1.5 eV of the Fermi level the density of states, per eV and atom and averaged over about 0.1 eV, is highest (1.58) at −1.40 eV. It stays above half of that from −2.83 to −0.88 eV, which reaches beyond those 1.5 eV. Within 1.5 eV of the Fermi level it is lowest (0.072) at +0.90 eV.", "The remaining notes are on the crystal's structure and ground state.", "The crystal's relaxation began in space group Imm2 with 6 atoms in the primitive cell, and ended within 0.03 Å of the higher symmetry of space group P-6m2."]}, "run_times": {"this_property": ["Our DFT code, r²SCAN single point with density of states (3 atoms, 1,210 k-points, 6,498-point k-mesh for the density of states): 49 s on 4 vCPUs (Intel Xeon)."]}}